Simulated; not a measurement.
{"formula": "Cd3ZnO4", "space_group": "Pmn2_1", "property": "point defect", "of": {"defect": "interstitial Cd"}, "method": {"name": "HSE06 supercell at one k-point, with the atoms held where r²SCAN left them after a search in PBEsol, and corrected for its size", "program": "VASP 6.6.1, with our DFT code for the band gap and the permittivities, and pydefect 0.10.1 for the correction"}, "notes": ["Only its likeliest places were calculated, so a lower one may have been missed. Only the nearest neighbours are listed, so longer bonds may be left out.", "A shallow level's depth isn't the hybrid's own, since the model takes its mass and permittivity from the study in r²SCAN.", "The remaining notes are on the crystal's structure and ground state.", "The gap of an oxide of Zn, Cd, In or tetravalent Sn in r²SCAN is often half the real one."], "caution": "Some of these results are doubtful; see the notes after them.", "structure": {"cell": {"a": 7.052, "b": 6.117, "c": 5.57}, "sites": [["Cd", "2a", 0, 0.1581, 0], ["Cd", "4b", 0.2477, 0.3307, 0.498], ["Zn", "2a", 0, 0.8292, 0.4963], ["O", "2a", 0, 0.1361, 0.6028], ["O", "2a", 0, 0.8259, 0.1433], ["O", "4b", 0.233, 0.6771, 0.6003]], "relaxed_in": "r²SCAN", "starting_structure": "a calculated one from the Alexandria database"}, "values": {"host_band_gap_eV": 1.3, "stable_charges": [2, 1, 0], "further_charges_may_be_stable": true, "transition_levels": [{"charges": "+2/+1", "above_valence_band_eV": 1.26, "below_conduction_band_eV": 0.05, "kind": "shallow donor"}, {"charges": "+1/0", "above_valence_band_eV": 1.29, "below_conduction_band_eV": 0.01, "kind": "shallow donor"}]}, "ground_state": {"method": "r²SCAN", "program": "our DFT code", "energy_above_hull_meV_per_atom": 62, "magnetic_order": "none"}, "notes_on_the_results": {"notes": ["Charges from +2 to 0 were calculated, in a supercell of 64 atoms whose images lie 10.9 Å apart. There, at one mean-value k-point, away from Γ, VASP relaxed six defect structures with PBEsol, and then, with r²SCAN, the best at each charge that the defect held. A relaxation stops, often at its first step in the second functional, once it is predicted to gain under 4 meV more in the first or 8 meV in the second, and that gain is counted. One that runs out of steps may have up to 50 meV left. The size correction (after Kumagai and Oba) uses a static permittivity of 10.8 to 11.8 by axis, from our DFT code's perturbation theory with r²SCAN. That functional gives this crystal a direct gap of only 0.27 eV, so the permittivity is a rough one, from a coarse k-mesh that avoids the points of high symmetry.", "VASP then ran HSE06 on two of the defect's structures and on the perfect cell, with the atoms held. Those are the states that were stable in r²SCAN or might become so, and the hybrid hasn't tested any other charge. The valence-band top is the perfect cell's highest level, moved by r²SCAN's step from its k-point to the true top, and the gap of 1.3 eV is HSE06's by our DFT code.", "As the Fermi level rises through the gap, the defect's charge goes from +2 to +1, then 0. (+2/+1) is shallow: no deeper state of its electron was found, and a hydrogen-like model with a calculated band mass of 0.11 free-electron masses binds it by roughly 0.046 eV. (+1/0) is shallow: no deeper state of its electron was found, and a hydrogen-like model with a calculated band mass of 0.11 free-electron masses binds it by roughly 0.012 eV. No negative state was found to be stable in the gap.", "Counting from the valence-band top, the study from r²SCAN's energies, in the same gap, has (+2/+1) shallow, about 0.046 eV from the conduction-band bottom by a hydrogen-like model; (+1/0) shallow, about 0.012 eV from the conduction-band bottom by a hydrogen-like model.", "At a charge of +2, it has 6 O at 2.24 to 2.45 Å, 1 Zn at 2.57 Å and 2 Cd at 2.68 Å.", "In HSE06 some of the charge is in a band at a charge of +1, so that state is left out.", "No run was made at a negative charge, since the search stops where PBEsol shows no level of the defect's own for more electrons, so such a state isn't ruled out.", "These further numbers aren't settled. A state at a charge of +1 isn't counted, since some of the charge is in a band. If it is counted, then by HSE06's own states, at +2 and +1, (+2/+1) lies 0.22 eV inside the conduction band. The energy of so spread an electron depends on the cell. At its one k-point, the perfect crystal's lowest empty level lies 0.97 eV above the conduction-band bottom, and the electron gains up to 0.14 eV by exchange with itself."], "on_the_method": {"known_error": "This sort of defect wasn't checked systematically, but donors' levels deeper than 0.1 eV were 0.3 eV from measured ones on average, and anion vacancies' 0.5 eV."}}, "run_times": {"this_property": ["Our DFT code, r²SCAN single point (16 atoms, 48 k-points): 9 s on 4 vCPUs (AMD EPYC 9R45).", "Our DFT code, HSE06 single point (16 atoms, 64 k-points): 3.6 min on 16 vCPUs (AMD EPYC 7R43).", "Our DFT code, r²SCAN single point with band energies (16 atoms, 72 k-points, bands at 4 k-points): 23 s on 4 vCPUs (Intel Xeon 6975P-C).", "Our DFT code, r²SCAN DFPT permittivity and Born charges with their ground state (16 atoms, 36 k-points): 8.4 min on 4 vCPUs (AMD EPYC 9R45).", "Our DFT code, r²SCAN DFPT Γ-point phonons with their ground state (16 atoms, 36 k-points): 23 min on 16 vCPUs (AMD EPYC).", "pydefect, finite-size charge corrections, 7 runs: 2 to 3 s each on 4 vCPUs, summing to 16 s.", "Its runs, timed or not, include those on the perfect crystal, and the semilocal search for the defect's structures."]}}